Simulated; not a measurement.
{"fragment": "H", "formula": "H", "covered_by": "H*, 12 in the cell, or 11.9 a nm²", "face": "Rh(111)", "about": "Part of a network of reactions for the thermal atomic layer deposition of Rh on itself. The slab was cut from the crystal at rev-vdW-DF2's lattice (a = 3.811 Å), and is 6.6 Å thick, with its lowest 50% of atoms held. In rev-vdW-DF2's tests of this slab with Cl, CO and an adatom, a finer k-mesh than the energies' moved an energy of adsorption by up to 0.01 eV (0.6%), a wider cell (where the site was the same) by 0.04 eV (2.1%), and more held layers by 0.06 eV (3.0%), where the percentages are of those energies' mean size. The clean slab has no moment in rev-vdW-DF2, but r²SCAN+rVV10 has a magnetic state that is 3 meV an atom lower, which isn't used.", "method": "Plane-wave PAW DFT in our DFT code. rev-vdW-DF2 made the structures and vibrations, from starts that learned potentials proposed, and r²SCAN+rVV10, optB88-vdW and RPBE are single points on those structures. optB88-vdW is close kin to rev-vdW-DF2, so their agreement shows little. RPBE has no dispersion, so it binds large fragments too weakly, to the slab and to each other. A star marks what is adsorbed. Energies are electronic, with no zero-point energy unless they say so. PET-MAD ran with D3 dispersion. The slab is Rh64, with its lowest 32 atoms held, in a cell of 1.01 nm² by 22.5 Å, with a dipole correction. Its k-mesh is 2×2 shifted for structures and 3×3 shifted for energies, which are extrapolated from a Gaussian smearing of 0.2 eV. Each energy had a search for lower electronic states. rev-vdW-DF2's also tested for a magnet, and the other methods have spin only where it found one. In a bond or a structure the slab's atoms are marked (s) and the layer's (l), and z is from the slab's highest atom under the layer alone. Atoms count as bonded within 1.22 times the sum of their covalent radii plus 0.1 Å, and hollows of different stacking aren't told apart. Wavenumbers are with the slab held still, so by the reduced mass the stretch of a bond to one of its atoms is too low, by up to about half where that atom is much the lighter. The layer is held still too, so the stretch of a heavy atom's bond to one of its light atoms can be several times too low. The layer's copies are spectators, and whatever the equation names is added to them. Every structure has that same count, which stay whole on the slab but are arranged anew, and its energy is taken against the layer alone, as its own search arranged it, which needn't be the lowest way. What is added can squeeze the spectators into the rest of a small cell, which can cost more than on a wide face at this coverage. Only a metal atom that is added, bare or in a complex, may bond to spectators, and not if one of its ligands is their like. Any other bond to one counts as another species, and so as another step. Whether such a layer would form, or last at a process's temperature, isn't tested here.", "the_layer_alone_in_rev-vdW-DF2": {"copies_by_their_bonds": {"H to 3 Rh": 12}}, "known_errors": ["Against 9 binding energies of H, O and small molecules on Ru, Rh and Ir, derived from measurements, the mean absolute error was 0.33 eV (29% of the mean size) in rev-vdW-DF2, 0.49 (43%) in r²SCAN+rVV10, 0.33 (29%) in optB88-vdW and 0.29 (25%) in RPBE. In rev-vdW-DF2, all of them were too strong. RPBE's error is mostly that of NH₃ and two alkanes, which it binds too weakly or not at all. In rev-vdW-DF2, 7 differences between them of over 0.2 eV (0.61 on average) were 25% off, and 100% had the right sign. So rev-vdW-DF2 missed our pass mark (0.2 eV and 25%, with differences under 50% off and 85% right in sign). Trends between faces are barely tested. No measured case had a halogen, a precursor or a large ligand, or was on Mo or a compound.", "That check is of clean faces. Among spectators only two values were checked, water's binding among O on Ru and CO's barrier to burning among O on Rh (with 0.44 of a layer, against the measured 0.5), and the mean absolute error was 0.18 eV (20% of the mean size) in rev-vdW-DF2, 0.33 (37%) in r²SCAN+rVV10, 0.18 (21%) in optB88-vdW and 0.27 (30%) in RPBE. These are too few for a pass.", "A lower arrangement may exist. A fragment that is no step's reactant has seldom had such a start.", "Of 161 random states and tops on covered faces, a search twice as long from another seed found one lower by over 0.1 eV for 29 (18%), by 1.12 eV at most, and only a higher one for 25. It found one for 1 of the 2 that had none.", "In 14 random cases with no spin in the narrower cells, VASP's r²SCAN+rVV10 gave the saddles' heights over their two ends within 0.008 eV of this program's on average (1.0% of their mean size), and 0.04 eV at worst."], "search": "The learned potential PET-MAD relaxed 72 starts, and then 32 changes to the lowest. Some were set aside, as a spectator rose out of contact with the slab (8 starts). Another learned potential relaxed the lowest again. DFT relaxed 5 of the proposed structures.", "reaction": "0.5 H2(g) → H*", "its_energy_eV": {"covered": {"rev-vdW-DF2": -0.47, "r²SCAN+rVV10": -0.59, "optB88-vdW": -0.39, "RPBE": -0.3, "range": "0.29 eV, 66% of their mean size (0.20 eV without RPBE)", "signs": "agree"}, "clean": {"rev-vdW-DF2": -0.52, "r²SCAN+rVV10": -0.64, "optB88-vdW": -0.46, "RPBE": -0.37}}, "rise_from_the_clean_face_eV": {"rev-vdW-DF2": 0.05, "r²SCAN+rVV10": 0.04, "optB88-vdW": 0.07, "RPBE": 0.07, "range": "0.03 eV, of values near zero (0.03 eV without RPBE)", "signs": "agree"}, "in_rev-vdW-DF2": {"bonded": "H to 3 Rh", "bonded_on_the_clean_face": "H to 3 Rh", "bonds_to_the_slab_Å": {"H1–Rh(s)": [1.84, 1.84, 1.85]}, "bader_charge_e": -0.15, "work_function_eV": {"the_layer_alone": 5.45, "with_it": 5.44}, "wavenumbers_cm-1": "763 810 1141", "to_the_nearest_spectators_Å": ["H1–H(l) 2.71", "H1–H(l) 2.71", "H1–H(l) 2.74"], "structure_Å": "H1 0.00 0.00 0.95; Rh(s) 0.00 -1.56 -0.03; Rh(s) -1.33 0.78 -0.06; Rh(s) 1.37 0.79 0.00; H(l) 1.37 2.34 0.97; H(l) 1.37 -2.33 0.96; H(l) 2.74 0.00 0.97"}, "run_times": ["a search for a fragment's layers with the learned potential PET-MAD (88 atoms): 686 s on 16 vCPUs (AMD EPYC).", "anneals by molecular dynamics, and relaxations with a learned potential, and not DFT (76 atoms): 61 s on one shared H100.", "relaxations with a learned potential, and not DFT, 2 runs (76 to 77 atoms): 1 s each on one shared H100.", "rev-vdW-DF2 relaxation of a slab in our DFT code, 9 runs (76 to 77 atoms): 27 to 105 s each on 16 vCPUs (AMD EPYC, Intel Xeon).", "rev-vdW-DF2 single point on a slab in our DFT code, with a search for lower electronic states, 3 runs (76 to 77 atoms): 20 to 526 s each on 16 vCPUs (AMD EPYC, Intel Xeon).", "a search for a fragment's poses with the learned potential PET-MAD (65 atoms): 43 s on 16 vCPUs (AMD EPYC).", "a search for a fragment's poses among spectators with the learned potential PET-MAD (77 atoms): 141 s on 16 vCPUs (AMD EPYC).", "r²SCAN+rVV10 single point on a slab in our DFT code, with a search for lower electronic states, 2 runs (76 to 77 atoms): 97 to 249 s each on 16 vCPUs (AMD EPYC).", "optB88-vdW single point on a slab in our DFT code, with a search for lower electronic states, 2 runs (76 to 77 atoms): 35 to 143 s each on 16 vCPUs (AMD EPYC, Intel Xeon).", "RPBE single point on a slab in our DFT code, with a search for lower electronic states, 2 runs (76 to 77 atoms): 28 to 63 s each on 16 vCPUs (AMD EPYC, Intel Xeon).", "rev-vdW-DF2 force constants of an adsorbate by finite differences in our DFT code (77 atoms): 391 s on 16 vCPUs (Intel Xeon)."]}